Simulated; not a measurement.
{"formula": "Bi2MoO6", "space_group": "Cmce", "property": "infrared spectrum", "method": {"name": "r²SCAN, from the harmonic vibrations at Γ and the Born charges", "program": "dft", "known_error": "In our tests of r²SCAN on 200 measured infrared and Raman lines of 41 crystals, half of the frequencies were within 1.6% and nine in ten within 7%, soft ones worst, but no intensity was compared with a measurement."}, "notes": ["By symmetry, the optical modes are 6Ag + 6B1g + 4B2g + 8B3g, seen in Raman spectra alone; 9B1u + 7B2u + 6B3u, seen in infrared spectra alone; and 5Au, seen in neither.", "The lines are at their harmonic, transverse frequencies, and a negative one is imaginary. Stability away from Γ wasn't calculated. Only some are described one by one, mostly the strongest. Intensities are areas, averaged over directions and for a mole of the formula as it's written. A relative one has the largest as 100, and is null where symmetry forbids the line. Brackets give the direction of the field that is absorbed. Only the main shares of the kinetic energy are given. A line with no motion named may still stretch bonds.", "The remaining notes are on the crystal's structure and ground state.", "A real form can lie above another if it is made at high pressure or temperature. DFT can also misrank two forms, as r²SCAN puts rutile above anatase, and hcp Co above bcc.", "The ground state's two gaps alone don't show whether spin–orbit coupling has inverted the bands."], "caution": "Some of these results are doubtful; see the notes after them.", "values": {"infrared_active_lines": 22, "strongest_line_cm-1": null, "as_calculated_for_the_unstable_structure": {"strongest_line_cm-1": null, "its_intensity_km_per_mol": null, "total_intensity_km_per_mol": 24511, "highest_polar_longitudinal_frequency_cm-1": 762, "lines": [{"frequency_cm-1": -362, "symmetry": "B3u (∥ a)", "relative_intensity": 97, "raman_active": false, "kinetic_energy": "O 62%, Mo 38%", "motion": "stretches Mo–O"}, {"frequency_cm-1": -344, "symmetry": "B1u (∥ c)", "relative_intensity": 100, "raman_active": false, "kinetic_energy": "O 57%, Mo 43%", "motion": "stretches Mo–O"}, {"frequency_cm-1": 77, "symmetry": "B2u (∥ b)", "relative_intensity": 10, "raman_active": false, "kinetic_energy": "O 42%, Bi 33%, Mo 25%"}, {"frequency_cm-1": 333, "symmetry": "B3u (∥ a)", "relative_intensity": 9, "raman_active": false, "kinetic_energy": "O 96%"}, {"frequency_cm-1": 354, "symmetry": "B2u (∥ b)", "relative_intensity": 18, "raman_active": false, "kinetic_energy": "Mo 66%, O 31%"}, {"frequency_cm-1": 374, "symmetry": "B2u (∥ b)", "relative_intensity": 25, "raman_active": false, "kinetic_energy": "O 52%, Mo 46%"}, {"frequency_cm-1": 494, "symmetry": "B3u (∥ a)", "relative_intensity": 18, "raman_active": false, "kinetic_energy": "O 99%", "motion": "stretches Mo–O"}, {"frequency_cm-1": 544, "symmetry": "B1u (∥ c)", "relative_intensity": 18, "raman_active": false, "kinetic_energy": "O 99%", "motion": "stretches Mo–O"}, {"frequency_cm-1": 674, "symmetry": "B2u (∥ b)", "relative_intensity": 12, "raman_active": false, "kinetic_energy": "O 84%", "motion": "stretches Mo–O"}, {"frequency_cm-1": 921, "symmetry": "B3g", "relative_intensity": null, "raman_active": true, "kinetic_energy": "O 100%", "motion": "stretches Mo–O"}], "all_absorbing_lines_cm-1": [-362, -344, -26, 53, 77, 92, 134, 158, 180, 233, 239, 254, 296, 333, 354, 374, 454, 494, 502, 544, 601, 674], "their_relative_intensities": [97, 100, 2, 6, 10, 0, 0, 1, 3, 0, 4, 6, 4, 9, 18, 25, 3, 18, 0, 18, 1, 12]}}, "structure": {"cell": {"a": 5.374, "b": 16.633, "c": 5.387}, "sites": [["Bi", "8f", 0, 0.1726, 0.4769], ["Mo", "4a", 0, 0, 0], ["O", "8e", 0.25, 0.2499, 0.25], ["O", "8e", 0.25, 0.4813, 0.25], ["O", "8f", 0, 0.1099, 0.0767]], "relaxed_in": "r²SCAN", "starting_structure": "a calculated one from the Materials Project"}, "ground_state": {"method": "r²SCAN", "program": "dft", "energy_above_hull_meV_per_atom": 59, "magnetic_order": "none"}, "notes_on_the_results": {"notes": ["The mode at 344i cm⁻¹ would give the strongest line if its frequency were real. The second strongest line, at 362i cm⁻¹, is 97% as strong as the strongest, so a small error could make them change places. No line or strength counts as a value, since the structure is unstable.", "The Born charges, as means over directions and each element's atoms, are 4.89 for Bi, 11.53 for Mo and −3.55 for O.", "An imaginary frequency means that in r²SCAN the crystal would distort along that vibration. Moving the atoms along the vibration at 362i cm⁻¹ would lower the space group to Aea2.", "Spin–orbit coupling may invert the bands, and these values, which leave it out, could then be far off.", "The remaining notes are on the crystal's structure and ground state.", "The crystal lies 59 meV per atom above another structure of this formula, a measured one (COD 9011351) in space group Pca2_1.", "In r²SCAN, a gap as narrow as this crystal's is often half the real one, or less."]}, "run_times": {"this_property": ["r²SCAN DFPT Γ-point phonons, permittivity and Born charges with their ground state (18 atoms, 200 k-points, 800-point k-mesh for the field's response in a reduced basis): 11 min on 16 vCPUs (AMD EPYC)."]}}